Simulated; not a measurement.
{"formula": "FeGeP6", "space_group": "C2/m", "property": "Bader charges", "method": {"name": "r²SCAN, with Bader's analysis of the density", "program": "our DFT code", "known_error": "In our tests on over 100 crystals, our DFT code's and VASP's mean charges of an element differed by 0.01 e in the median, and by about 0.3 e at most, in perchlorates, where our DFT code's match a calculation with all the electrons."}, "notes": ["Sites are numbered by element in the order of the structure's list, and are given only where an element's atoms differ by 0.05 e or more.", "A Bader charge is not an oxidation state: in a salt it's usually smaller, and in an alloy it also counts how the atoms share the space.", "Our own script averages the atoms' charges, and gives any maximum of the density on a bond between two like atoms of a non-metal or metalloid to those atoms.", "Electrons between the atoms, as in an electride, count as an atom's unless the density has a maximum there.", "The remaining notes are on the crystal's structure and ground state.", "r²SCAN puts the magnetic metals Cr, Fe and Co too low in energy beside many of their compounds, so one that has been made can seem unstable, most of all where that element is among its competing phases."], "values": {"mean_charges_e": {"Fe": 0.35, "Ge": 0.82, "P": -0.2}, "charges_of_unlike_sites_e": {"P1": -0.37, "P2": -0.03, "P3": -0.19, "P4": -0.2}, "mean_basin_volumes_Å3": {"Fe": 10.5, "Ge": 13.8, "P": 17.3}}, "structure": {"cell": {"a": 11.237, "b": 8.006, "c": 7.991, "beta": 134.41}, "sites": [["Fe", "4e", 0.25, 0.25, 0], ["Ge", "4f", 0.25, 0.25, 0.5], ["P", "4i", 0.1307, 0, 0.2591], ["P", "4i", 0.1571, 0, 0.0122], ["P", "8j", 0.0215, 0.3622, 0.8794], ["P", "8j", 0.1354, 0.1441, 0.6562]], "relaxed_in": "r²SCAN", "starting_structure": "a calculated one from the Alexandria database"}, "ground_state": {"method": "r²SCAN", "program": "our DFT code", "energy_above_hull_meV_per_atom": 100, "magnetic_order": "none"}, "run_times": {"this_property": ["Our DFT code, r²SCAN single point with Bader charges (16 atoms, 7×7×7 k-mesh): 17 s on 16 vCPUs (Intel Xeon)."]}}